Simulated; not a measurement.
{"formula": "La3Zn2Ge", "space_group": "P-3m1", "property": "optical response and colour of a metal", "method": {"name": "r²SCAN", "program": "dft", "known_error": "In our tests on 21 metals, its reflectance near 633 nm missed the measured one by 4 percentage points in the median, but by 19 to 28 in copper, TiN and AuAl₂, and in an earlier test by 38 in VN."}, "notes": ["The spectrum is that of independent particles, without local fields or spin–orbit coupling. The free electrons' damping isn't calculated, but taken as 0.1 eV. The transitions between bands are smeared by 0.1 eV, and their lifetimes, which would smooth peaks and dips, are left out.", "A reflectance is a flat surface's at normal incidence, and the colour is that of its mirror reflection in daylight. They and ε are means over polarisations. The film is free-standing and has that mean ε, and the sunlight is AM1.5G. The sphere is far smaller than the wavelength, and a value for a range is a mean over photon energy.", "r²SCAN misplaces the f levels of La, so the transitions from or to them are unreliable.", "The lowest plasmon is taken as the first energy at which ε₁ rises through zero with an ε₂ under 2, or under 5 if that zero is sharp. The strongest peak of energy loss can lie far higher. Over 8 eV ε₁ often grazes zero, so the plasmon can be many eV wide, and another zero could have counted. Its energy hasn't been tested against measurement."], "values": {"unscreened_plasma_energy_of_free_electrons_eV": 3.04, "least_unscreened_plasma_energy_over_polarisations_eV": 2.98, "polarisation_of_plasmon_and_onset": "none, as they are those of the mean ε", "lowest_plasmon_eV": 12.26, "interband_onset_eV": null, "reflectance_percent": {"450 nm": 54, "550 nm": 56, "633 nm": 61, "650 nm": 61}, "permittivity_at_633_nm": {"ε1": -6.2, "ε2": 23}, "interband_ε2": {"0.5 eV": 27, "0.75 eV": 36, "1 eV": 31, "1.25 eV": 35, "1.5 eV": 32, "2 eV": 21, "3 eV": 12, "5 eV": 6.7}, "plasmonic_quality_−ε1/ε2_at_633_nm": 0.27, "colour_CIELAB": {"L*": 80, "a*": 3, "b*": 2, "C*": 4}, "sunlight_absorbed_by_an_opaque_piece_percent": 42, "daylight_through_a_10_nm_film_percent": 25, "width_of_hyperbolic_range_eV": 0.0, "absorption_of_a_small_sphere_in_water_um2_per_um3": {"400 to 700 nm": 17, "700 to 1350 nm": 4.2}, "mean_interband_ε2_from_800_to_2500_nm": 33}, "structure": {"cell": {"a": 5.299, "c": 6.542}, "sites": [["La", "1a", 0, 0, 0], ["La", "2d", "1/3", "2/3", 0.3464], ["Zn", "2d", "1/3", "2/3", 0.8698], ["Ge", "1b", 0, 0, 0.5]], "relaxed_in": "r²SCAN", "starting_structure": "a calculated one from the Alexandria database"}, "ground_state": {"method": "r²SCAN", "program": "dft", "energy_above_hull_meV_per_atom": 78, "magnetic_order": "none"}, "notes_on_the_results": {"notes": ["The free electrons' plasma energy is 3.04 eV (3.0 across c and 3.2 along c). The mean ε₁ first rises through zero at 0.52 eV, but with an ε₂ of 35 that is too damped to count as a plasmon. The lowest zero that is sharp, or has little loss, is the plasmon at 12.26 eV.", "Up to 8 eV, the mean ε₂ of the transitions between bands has a local peak of 8.3 at 5.3 eV. It is already over 1 at 0.3 eV, the lowest energy that is looked at, so no onset is given. A clear window, in which it stays under 1 just above the plasmon, is looked for only where the plasmon lies under 5 eV.", "Between 0.5 and 5 eV, a small sphere of it in water absorbs with its most prominent peak at 4.44 eV, where its cross-section for each volume is 86 μm² per μm³ and ε is −2.1 + 5.0i for the polarisation that absorbs most. The sphere's plasmon needs ε₁ near −3.5 and a small ε₂.", "From 1.39 eV to 1.68 eV, ε₁ is negative for one polarisation and positive for another, and that is the widest of several such stretches. But to count as hyperbolic it has to be larger in size than ε₂ in both, and no such range is 0.05 eV wide. Within that stretch it comes nearest at 1.58 eV, where ε is −2.4 + 30i across c and 2.6 + 33i along c."]}, "run_times": {"this_property": ["r²SCAN single point with independent-particle optics (6 atoms, 448 k-points, 118 bands, k·p interpolation between the k-points): 90 s on 4 vCPUs (AMD EPYC)."]}}